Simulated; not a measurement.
{"film": "amorphous SnO₂", "defect": "one added H", "series": "Added H atoms in amorphous SnO₂, from site to site", "method": "Plane-wave PAW DFT in our DFT code, at the one k-point (¼, ¼, ¼) and at the film's own fixed lattice. r²SCAN found the structures, with the middle of a smooth cutoff at 330 eV in the searches and then at 540 eV. HSE06, DD-PBE0 and HISS are single points at those structures, at 510 eV. DD-PBE0 has 1/ε∞ = 0.259 of exact exchange, by the film's calculated ε∞, and HISS is a double range-separated hybrid. An even number of electrons was relaxed without spin, and then tested for a lower magnetic state in r²SCAN, but in the hybrids only at saddles with a narrow gap. \"HSE06, relaxed\" is no single point, but has each structure converged again in HSE06. At each charge DFT relaxed starting structures about the site, and for a full shell that stayed there a learned potential proposed more. The lowest form at the site was taken, which needn't be the lowest in the cell. Where hops were searched, it then settled, step by step, into any lower minimum that it reaches with its electrons kept, either over less than 0.2 eV or, if that minimum is no hop away, by a way no higher than its lowest hop. Values are for the settled form unless they say otherwise. H was searched throughout one sphere, of radius 3.5 Å about an O, so its forms lie at different places. At +1 it's a hydroxyl. At −1 it was searched as H⁻ on metal, and separately as a hydroxyl beside two electrons that metals trap within 4.2 Å of the H, and a level takes the lower of those in each method unless it says otherwise. That second search mostly began by drawing two metals together as the O between them made way, or by making room for a lone pair on any Sn, Sb or Ge. It had no learned potential, hops or settling, so how fast its form arises is unknown, and charge 0 wasn't started from it. A hop moves an O or H by over 1.5 Å to another site, or changes what an H is bonded to. It keeps any trapped electrons at every minimum and saddle on its way, and in r²SCAN has a barrier back of at least 0.15 eV. Its barrier is r²SCAN's highest saddle over the start, with no zero-point energy or correction for images. Where it has several, those within 0.1 eV of that one were tested too, and some lower ones, as where its prefactor is large. Its rate adds the waiting time over any of them that lengthens the wait by a quarter or more in some method. An untested one may still be the slowest. A rate is along that one way, and counts no time in any minimum but the start. A hop's end may fall further. A single hop may be undone, so these aren't the activation energies of diffusion. Climbing-image nudged elastic bands (NEBs) ran towards the likeliest neighbouring minima. A saddle was sought at each hump, and any that converged was relaxed down both sides, until saddles, or NEBs with no hump, joined the two ends, or a few rounds had run. The lowest hops found are given, with each sort of end in turn. Rates are from harmonic transition-state theory with quantum modes and no thermal expansion, times Skodje and Truhlar's tunnelling factor for a parabolic barrier. A prefactor is one saddle's rate divided by exp(−barrier/kT), so it includes the zero-point energy, which the barrier leaves out. Every method's rate has r²SCAN's prefactor, in which any other mode within 15 cm⁻¹ of zero counts as 15. The modes are the whole cell's, at the lower cutoff. Structures and charges are r²SCAN's. A metal counts as bonded to O and to H within 2.6 and 2.35 Å for Sn. A bond to O is broken or made if it passes that by 0.15 Å on both sides. Coordinates are in Å from the O, the vacant site, the H or the middle of two H.", "film's_making": "The film is modelled by 6 cubic and periodic cells of 156 atoms, with no surface and no hydrogen of their own. They're fully oxidised (Sn at +4), so no cation dopes them, and they have no carriers. A learned potential cooled each from a melt, at 30 K/ps from 1,900 to 700 K, at no pressure. r²SCAN relaxed the cells to zero pressure, though a cube keeps a shear stress, mostly of 1 to 2 GPa, and aged them: it put a vacancy (neutral, and +2) or a proton at each O, or a hydride beside each metal atom, relaxed, undid that and relaxed again, and kept forms that were over 0.04 eV lower with no O–O or metal–metal bond. A wider search can still find lower ones. A sputtered or ALD film isn't made so, and its structure may differ.", "known_errors": "A random sample of defects was repeated, across some tens of amorphous oxides of In or Sn with various other cations. At the same structures, 55 r²SCAN barriers differed in VASP by 0.04 eV (root mean square; 5% of their mean). Against the RPA at the same structures, 227 barriers differed by 14% of their mean in r²SCAN, 8% in HSE06, 7% in DD-PBE0 and 18% in HISS (root mean squares). On average r²SCAN's were 7% lower, and HISS's 7% higher. The following tests are of the same methods in amorphous In–Ga–Zn oxides, and not in this film. At 34 sites r²SCAN's search was repeated with twice the effort and another seed. Of their 50 lowest barriers, 37 stayed within 0.05 eV. The rest moved by a median of 24%, and three several-fold, mostly as the defect began in another form. At the full cutoff and with opposite finite differences, 12 hops' r²SCAN prefactors moved by 0.08 of a decade (root mean square; 20%), but the harmonic approximation itself wasn't tested. Converged again in cells eight times as large, in r²SCAN at the lower cutoff, 61 barriers moved by 0.10 eV (root mean square; 12% of their mean), and most where the defect rearranges the film widely. Nine more had saddles whose filled level lay over r²SCAN's conduction edge or within 0.3 eV of it, and at least four of those ionised. Even with their electrons kept at the defect, the nine fell by 25% on average (17% in HSE06 at those structures), and two by over 75%. ", "lab_check": "Nothing that this method gives for defects in this film has been checked against measurements. Against six measured amorphous oxides with Sn or Mg, HSE06's gaps were on average 31% too narrow, and HISS's and DD-PBE0's 12 and 15% off (root mean squares). What follows is of the same method in oxides of In, Ga and Zn alone. We found no measurement of single hops in a film, or of H⁻'s, so only H⁺'s long-range diffusion was tested. For H⁺ in crystalline In₂O₃, HSE06's diffusivity at 450 °C was 6 times the measured one, within our bar of 30 times, but its activation energy was 44% (0.21 eV) too high, which misses our bar of 25%. In amorphous InGaZnO₄, HSE06's diffusivity (a geometric mean of eight cells) was off from four measured ones by a factor of 12 (from the logarithms' root mean square), within the bar of 30, being about 12 times too low at 100 °C and 19 times too high at 400. Its activation energy was 54% (0.44 eV) over the slope through those four, which misses the bar of 25%, and the other methods' were 46 to 68% over. The search was widened after the first comparison, in which HSE06 had a factor of 14 and 61%. The four are from one study, by way of a later paper's figure, of films rich in H whose ratio we took to be 1:1:1, and don't lie on one line: deuterium's slope up to 200 °C is 0.89 eV, and H's from 300 °C is 1.29. In crystalline ZnO, where we set no bar as measured slopes disagree, HSE06's diffusivity at 300 °C was about 85 times two measured ones, which traps may lower. Models of films' anneals and transistors' drift that were built on like calculations have missed their tests against measurements.", "cell": {"atoms": "Sn52 O104", "side_Å": 12.75, "film's_density_g/cm³": 6.41}, "site": "cell 6, site 104, an O that was chosen at random, apart from its cell's others", "charges": [{"charge": "+1", "start": {"hydrogen_is": "a hydroxyl", "hydrogen": [{"nearest_O_Å": 0.986, "next_O_Å": 1.85, "between_those_O_Å": 2.73, "nearest_O's_metals": "Sn at 2.04 Å (6 O), Sn at 2.11 Å (6 O)", "Bader_charge_e": 0.67}]}, "search": "22 relaxations at neighbouring places, 35 NEBs and 22 saddles", "hops": [{"hop": "the proton moves to another O", "saddles_on_the_way": 1, "H_moves_Å": [1.39], "film's_change": {"furthest_move": "O by 0.46 Å", "bonds_made": "1 Sn–O"}, "saddle": {"its_unstable_mode_moves_most": "H", "hydrogen": [{"nearest_O_Å": 1.216, "next_O_Å": 1.25, "between_those_O_Å": 2.42, "nearest_O's_metals": "Sn at 2.03 Å (6 O), Sn at 2.06 Å (6 O)", "Bader_charge_e": 0.65}], "atoms_within_3.5_Å_of_the_moving_H_xyz": "H 0.00 0.00 0.00; O -0.82 -0.18 0.88; O 1.11 0.18 -0.53; O -1.03 -1.20 -1.82; Sn 2.23 0.57 1.14; O 0.82 2.23 1.18; Sn -0.94 -2.18 1.22; O -1.19 2.16 -1.14; Sn -0.74 1.21 2.40; O 0.56 -2.81 0.09; Sn 0.48 3.05 -0.63; O 1.18 0.48 2.89; Sn 2.45 0.58 -2.03; O 3.07 -1.28 1.08", "imaginary_wavenumber_cm⁻¹": 992}, "end": {"hydrogen_is": "a hydroxyl", "hydrogen": [{"nearest_O_Å": 0.985, "next_O_Å": 2.14, "between_those_O_Å": 2.89, "nearest_O's_metals": "Sn at 2.10 Å (6 O), Sn at 2.11 Å (6 O)", "Bader_charge_e": 0.67}]}, "end_over_the_start_eV": {"r²SCAN": 0.17, "HSE06": 0.28, "DD-PBE0": 0.3, "HISS": 0.51, "HSE06, relaxed": 0.26}, "barrier_eV": {"r²SCAN": 0.39, "HSE06": 0.47, "DD-PBE0": 0.49, "HISS": 0.65, "HSE06, relaxed": 0.53}, "barrier's_range_across_methods": {"eV": 0.25, "percent_of_their_mean": 50}, "repeats": [{"method": "Exact exchange with RPA correlation in our DFT code, on r²SCAN's orbitals, with a screening cutoff of 200 eV and at the same k-point and structures. The program warns of so coarse a mesh, but in one InGaZnO₄ cell a 2×2×2 one moved a level and two barriers by under 0.01 eV (about 1% of a barrier).", "barrier_eV": 0.52}], "zero-point_change_eV": -0.13, "rates": {"100 °C": {"prefactor_THz": 340.0, "log10_of_the_rate_per_second": {"r²SCAN": 9.2, "HSE06": 8.1, "DD-PBE0": 7.9, "HISS": 5.8, "HSE06, relaxed": 7.3}, "range_in_decades": 3.4, "H's_rate_over_D's": 4.2}, "250 °C": {"prefactor_THz": 95.0, "log10_of_the_rate_per_second": {"r²SCAN": 10.2, "HSE06": 9.4, "DD-PBE0": 9.3, "HISS": 7.7, "HSE06, relaxed": 8.9}, "range_in_decades": 2.5, "H's_rate_over_D's": 2.8}, "400 °C": {"prefactor_THz": 49.0, "log10_of_the_rate_per_second": {"r²SCAN": 10.7, "HSE06": 10.1, "DD-PBE0": 10.0, "HISS": 8.8, "HSE06, relaxed": 9.7}, "range_in_decades": 1.9, "H's_rate_over_D's": 2.3}}}, {"hop": "the proton moves to another O", "saddles_on_the_way": 1, "H_moves_Å": [1.92], "film's_change": {"furthest_move": "O by 0.52 Å", "move_over_0.5_Å": "1 O", "bonds_made": "1 Sn–O"}, "saddle": {"its_unstable_mode_moves_most": "H", "hydrogen": [{"nearest_O_Å": 1.263, "next_O_Å": 1.28, "between_those_O_Å": 2.47, "nearest_O's_metals": "Sn at 1.99 Å (5 O), Sn at 2.17 Å (6 O)", "Bader_charge_e": 0.64}], "atoms_within_3.5_Å_of_the_moving_H_xyz": "H 0.00 0.00 0.00; O -0.74 1.00 -0.21; O 1.14 -0.54 0.21; Sn 0.84 2.11 0.29; O -0.97 -0.97 1.94; O -0.91 -2.17 -0.89; O 1.12 1.38 2.13; Sn 2.63 -0.36 -1.18; O 2.03 1.64 -1.31; Sn 2.26 -0.34 2.00; O 1.31 -0.71 -2.72; Sn -2.30 2.51 -0.28; Sn -0.01 -2.21 -2.62", "imaginary_wavenumber_cm⁻¹": 1463}, "end": {"hydrogen_is": "a hydroxyl", "hydrogen": [{"nearest_O_Å": 0.978, "next_O_Å": 2.19, "between_those_O_Å": 2.9, "nearest_O's_metals": "Sn at 2.03 Å (6 O), Sn at 2.15 Å (6 O)", "Bader_charge_e": 0.66}]}, "end_over_the_start_eV": {"r²SCAN": -0.03, "HSE06": -0.03, "DD-PBE0": -0.02, "HISS": 0.04, "HSE06, relaxed": 0.0}, "barrier_eV": {"r²SCAN": 0.89, "HSE06": 0.94, "DD-PBE0": 0.95, "HISS": 1.08, "HSE06, relaxed": 0.94}, "barrier's_range_across_methods": {"eV": 0.19, "percent_of_their_mean": 20}, "zero-point_change_eV": -0.13, "rates": {"100 °C": {"prefactor_THz": 2400.0, "log10_of_the_rate_per_second": {"r²SCAN": 3.4, "HSE06": 2.7, "DD-PBE0": 2.5, "HISS": 0.8, "HSE06, relaxed": 2.7}, "range_in_decades": 2.6, "H's_rate_over_D's": 12.4}, "250 °C": {"prefactor_THz": 240.0, "log10_of_the_rate_per_second": {"r²SCAN": 5.8, "HSE06": 5.3, "DD-PBE0": 5.2, "HISS": 4.0, "HSE06, relaxed": 5.3}, "range_in_decades": 1.9, "H's_rate_over_D's": 3.9}, "400 °C": {"prefactor_THz": 100.0, "log10_of_the_rate_per_second": {"r²SCAN": 7.3, "HSE06": 7.0, "DD-PBE0": 6.9, "HISS": 5.9, "HSE06, relaxed": 7.0}, "range_in_decades": 1.4, "H's_rate_over_D's": 2.7}}}, {"hop": "the proton moves to another O", "saddles_on_the_way": 1, "H_moves_Å": [2.49], "film's_change": {"furthest_move": "Sn by 1.45 Å", "move_over_0.5_Å": "2 Sn and 5 O", "bonds_broken": "4 Sn–O", "bonds_made": "6 Sn–O"}, "saddle": {"its_unstable_mode_moves_most": "H", "hydrogen": [{"nearest_O_Å": 1.215, "next_O_Å": 1.23, "between_those_O_Å": 2.4, "nearest_O's_metals": "Sn at 2.05 Å (6 O), Sn at 2.14 Å (6 O)", "Bader_charge_e": 0.61}], "atoms_within_3.5_Å_of_the_moving_H_xyz": "H 0.00 0.00 0.00; O 0.54 -1.00 -0.44; O -0.15 1.04 0.63; Sn 1.85 -0.82 1.14; O -2.12 -0.74 0.80; Sn -0.23 2.21 -0.99; Sn -1.40 0.46 2.21; Sn 1.88 -0.43 -2.00; O -1.79 1.29 -1.72; O 2.82 0.29 -0.30; O 0.88 0.10 2.78; O 1.19 1.53 -2.29; Sn -1.64 -2.56 0.46; O 0.54 -2.41 2.04; O -1.65 -2.31 -1.74", "imaginary_wavenumber_cm⁻¹": 829}, "end": {"hydrogen_is": "a hydroxyl", "hydrogen": [{"nearest_O_Å": 0.986, "next_O_Å": 1.86, "between_those_O_Å": 2.54, "nearest_O's_metals": "Sn at 2.07 Å (6 O), Sn at 2.08 Å (5 O)", "Bader_charge_e": 0.61}]}, "end_over_the_start_eV": {"r²SCAN": 1.03, "HSE06": 1.11, "DD-PBE0": 1.13, "HISS": 1.34, "HSE06, relaxed": 1.16}, "barrier_eV": {"r²SCAN": 1.29, "HSE06": 1.36, "DD-PBE0": 1.38, "HISS": 1.59, "HSE06, relaxed": 1.41}, "barrier's_range_across_methods": {"eV": 0.3, "percent_of_their_mean": 21}, "zero-point_change_eV": -0.11, "rates": {"100 °C": {"prefactor_THz": 160.0, "log10_of_the_rate_per_second": {"r²SCAN": -3.2, "HSE06": -4.2, "DD-PBE0": -4.4, "HISS": -7.3, "HSE06, relaxed": -4.8}, "range_in_decades": 4.0, "H's_rate_over_D's": 2.6}, "250 °C": {"prefactor_THz": 67.0, "log10_of_the_rate_per_second": {"r²SCAN": 1.4, "HSE06": 0.7, "DD-PBE0": 0.5, "HISS": -1.5, "HSE06, relaxed": 0.2}, "range_in_decades": 2.9, "H's_rate_over_D's": 2.1}, "400 °C": {"prefactor_THz": 42.0, "log10_of_the_rate_per_second": {"r²SCAN": 4.0, "HSE06": 3.4, "DD-PBE0": 3.3, "HISS": 1.7, "HSE06, relaxed": 3.1}, "range_in_decades": 2.2, "H's_rate_over_D's": 1.9}}}]}, {"charge": "−1", "start": {"hydrogen_is": "H on metal", "hydrogen": [{"nearest_O_Å": 2.612, "its_metals": "Sn at 1.83 Å (5 O), Sn at 2.06 Å (5 O)", "Bader_charge_e": -0.44}]}, "search": "22 relaxations at neighbouring places, 9 NEBs and 9 saddles", "ionising": "It can give electrons to the conduction band, as it becomes a hydroxyl. In r²SCAN the lowest such way found has its top 1.27 eV over the start. That is only an upper bound, and has no rate, since the band lies well over its true edge at this k-point. That way is lower than any hop that was found at this charge, so in r²SCAN it would probably ionise first.", "hops": [{"hop": "H moves among the metals", "saddles_on_the_way": 2, "H_moves_Å": [3.73], "film's_change": {"furthest_move": "O by 1.11 Å", "move_over_0.5_Å": "2 O and 1 Sn", "bonds_broken": "1 Sn–O"}, "saddle": {"its_unstable_mode_moves_most": "H", "hydrogen": [{"nearest_O_Å": 2.344, "its_metals": "Sn at 1.75 Å (4 O)", "Bader_charge_e": -0.32}], "atoms_within_3.5_Å_of_the_moving_H_xyz": "H 0.00 0.00 0.00; Sn 1.38 0.67 0.86; O 1.20 -1.39 1.45; O -2.19 -0.85 -0.19; O 0.45 2.32 0.44; Sn -1.28 -1.60 1.39; O -0.34 -2.87 0.04; O 2.16 -1.80 -1.43; O -2.45 2.12 0.62; O 3.33 0.47 0.40; Sn 1.76 -2.94 0.26; O 1.89 0.62 2.84", "imaginary_wavenumber_cm⁻¹": 312}, "end": {"hydrogen_is": "H on metal", "hydrogen": [{"nearest_O_Å": 2.464, "its_metals": "Sn at 1.75 Å (4 O)", "Bader_charge_e": -0.36}]}, "end_over_the_start_eV": {"r²SCAN": 1.8, "HSE06": 1.78, "DD-PBE0": 1.79, "HISS": 1.92, "HSE06, relaxed": 1.76}, "barrier_eV": {"r²SCAN": 2.3, "HSE06": 2.22, "DD-PBE0": 2.22, "HISS": 2.31, "HSE06, relaxed": 2.22}, "barrier's_range_across_methods": {"eV": 0.09, "percent_of_their_mean": 4}, "repeats": [{"method": "Exact exchange with RPA correlation in our DFT code, on r²SCAN's orbitals, with a screening cutoff of 200 eV and at the same k-point and structures. The program warns of so coarse a mesh, but in one InGaZnO₄ cell a 2×2×2 one moved a level and two barriers by under 0.01 eV (about 1% of a barrier).", "barrier_eV": 2.19}], "zero-point_change_eV": 0.0, "rates": {"100 °C": {"prefactor_THz": 15.0, "log10_of_the_rate_per_second": {"r²SCAN": -17.9, "HSE06": -16.7, "DD-PBE0": -16.8, "HISS": -18.0, "HSE06, relaxed": -16.8}, "range_in_decades": 1.2, "H's_rate_over_D's": 1.3}, "250 °C": {"prefactor_THz": 18.0, "log10_of_the_rate_per_second": {"r²SCAN": -9.0, "HSE06": -8.1, "DD-PBE0": -8.2, "HISS": -9.0, "HSE06, relaxed": -8.1}, "range_in_decades": 0.9, "H's_rate_over_D's": 1.2}, "400 °C": {"prefactor_THz": 19.0, "log10_of_the_rate_per_second": {"r²SCAN": -4.0, "HSE06": -3.3, "DD-PBE0": -3.4, "HISS": -4.0, "HSE06, relaxed": -3.3}, "range_in_decades": 0.7, "H's_rate_over_D's": 1.2}}}, {"hop": "H moves among the metals", "saddles_on_the_way": 1, "H_moves_Å": [3.74], "film's_change": {"furthest_move": "O by 1.48 Å", "move_over_0.5_Å": "3 O and 1 Sn", "bonds_broken": "1 Sn–O"}, "saddle": {"its_unstable_mode_moves_most": "H", "hydrogen": [{"nearest_O_Å": 2.151, "its_metals": "Sn at 1.84 Å (6 O), Sn at 2.09 Å (5 O)", "Bader_charge_e": -0.4}], "atoms_within_3.5_Å_of_the_moving_H_xyz": "H 0.00 0.00 0.00; Sn 1.39 -1.09 0.52; Sn -1.94 -0.01 0.77; O 1.30 -0.64 -1.59; O -0.95 1.74 0.93; O -0.71 -1.14 1.79; O 0.16 -2.58 -0.35; O 1.57 0.03 2.26; O -0.55 1.45 -2.37; O -2.70 0.87 -0.88; Sn 1.48 1.31 -2.26; Sn 0.53 1.88 2.33; Sn 0.09 -2.18 -2.30; Sn -1.71 2.63 -1.03; O 2.69 1.97 -0.84", "imaginary_wavenumber_cm⁻¹": 306}, "end": {"hydrogen_is": "H on metal", "hydrogen": [{"nearest_O_Å": 2.308, "its_metals": "Sn at 1.69 Å (5 O)", "Bader_charge_e": -0.34}]}, "end_over_the_start_eV": {"r²SCAN": 1.66, "HSE06": 1.66, "DD-PBE0": 1.67, "HISS": 1.91, "HSE06, relaxed": 1.66}, "barrier_eV": {"r²SCAN": 2.57, "HSE06": 2.47, "DD-PBE0": 2.48, "HISS": 2.69, "HSE06, relaxed": 2.46}, "barrier's_range_across_methods": {"eV": 0.22, "percent_of_their_mean": 9}, "zero-point_change_eV": 0.0, "rates": {"100 °C": {"prefactor_THz": 2.1, "log10_of_the_rate_per_second": {"r²SCAN": -22.4, "HSE06": -21.0, "DD-PBE0": -21.2, "HISS": -23.9, "HSE06, relaxed": -20.9}, "range_in_decades": 3.0, "H's_rate_over_D's": 1.2}, "250 °C": {"prefactor_THz": 2.2, "log10_of_the_rate_per_second": {"r²SCAN": -12.4, "HSE06": -11.4, "DD-PBE0": -11.6, "HISS": -13.5, "HSE06, relaxed": -11.4}, "range_in_decades": 2.2, "H's_rate_over_D's": 1.2}, "400 °C": {"prefactor_THz": 2.3, "log10_of_the_rate_per_second": {"r²SCAN": -6.9, "HSE06": -6.1, "DD-PBE0": -6.2, "HISS": -7.7, "HSE06, relaxed": -6.1}, "range_in_decades": 1.7, "H's_rate_over_D's": 1.2}}}]}], "note_on_the_runs": "A run of rough relaxations has up to four, with the time of all and the steps of the longest.", "run_times": ["rough r²SCAN relaxations of a search, in our DFT code, 12 runs (157 atoms): 202 to 2,260 s each on 4 vCPUs (AMD EPYC, Intel Xeon).", "rough r²SCAN bands, with their saddles and descents, in our DFT code, 44 runs (157 atoms): 165 to 5,775 s each on 4 vCPUs (AMD EPYC, AMD EPYC 9755, Intel Xeon).", "r²SCAN saddle search and single point, in our DFT code, 6 runs (157 atoms): 189 to 757 s each on 8 vCPUs (AMD EPYC, Intel Xeon).", "single points in HSE06, DD-PBE0, HISS, with the search for lower states, in our DFT code, 10 runs (157 atoms): 36 to 54 s each on one H100.", "HSE06 saddle search and single point, in our DFT code, 5 runs (157 atoms): 28 to 39 s each on one H100.", "r²SCAN relaxation and single point, in our DFT code, 5 runs (157 atoms): 161 to 530 s each on 8 vCPUs (AMD EPYC, AMD EPYC 9755, Intel Xeon).", "HSE06 relaxation and single point, in our DFT code, 5 runs (157 atoms): 21 to 24 s each on one H100.", "the whole cell's rough r²SCAN force constants, by finite differences, in our DFT code, 7 runs (157 atoms): 144 to 165 s each on one H100.", "single point with r²SCAN, then the RPA, in our DFT code, 4 runs (157 atoms): 81 to 85 s each on one H100."]}